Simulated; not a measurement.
{"formula": "C8H17N5O2", "space_group": "P-1", "property": "effective masses", "method": {"name": "r²SCAN+rVV10 without spin–orbit coupling or phonons, as the bare bands' conductivity masses, averaged over each edge's carriers at 300 K", "program": "The DFT code and BoltzTraP2 26.3.1"}, "notes": ["A carrier's mass is the harmonic mean over directions.", "The distance to the next band is the least at one k-point, among the states within 0.1 eV of the edge.", "A density-of-states mass gives the effective density of states at 300 K, and can lie under the conductivity mass where a band isn't parabolic.", "Coordinates of k are in the reciprocal axes of the conventional cell.", "The remaining notes are on the crystal's structure and ground state.", "In a crystal of molecules, the gap in r²SCAN+rVV10 was typically 35 to 45% narrower than by G₀W₀ in our tests."], "structure": {"cell": {"a": 5.757, "b": 8.879, "c": 10.462, "alpha": 89.27, "beta": 75.91, "gamma": 84.45}, "sites": [["C", "2i", 0.007, 0.328, 0.3866], ["C", "2i", 0.0735, 0.242, 0.4981], ["C", "2i", 0.0812, 0.1405, 0.8447], ["C", "2i", 0.1, 0.3914, 0.1702], ["C", "2i", 0.1139, 0.9912, 0.77], ["C", "2i", 0.1767, 0.8131, 0.0819], ["C", "2i", 0.2563, 0.5162, 0.6962], ["C", "2i", 0.3728, 0.9506, 0.6954], ["H", "2i", 0.0003, 0.9976, 0.6997], ["H", "2i", 0.0546, 0.9001, 0.8382], ["H", "2i", 0.0707, 0.7463, 0.4123], ["H", "2i", 0.1179, 0.1224, 0.4708], ["H", "2i", 0.1456, 0.2302, 0.7764], ["H", "2i", 0.1925, 0.1331, 0.9161], ["H", "2i", 0.1848, 0.7068, 0.0283], ["H", "2i", 0.2352, 0.2826, 0.5173], ["H", "2i", 0.2055, 0.43, 0.9716], ["H", "2i", 0.2439, 0.8987, 0.0095], ["H", "2i", 0.3813, 0.8868, 0.1881], ["H", "2i", 0.3914, 0.8427, 0.6424], ["H", "2i", 0.4064, 0.3117, 0.0376], ["H", "2i", 0.3613, 0.1542, 0.2372], ["H", "2i", 0.4286, 0.0382, 0.6219], ["H", "2i", 0.42, 0.5719, 0.4167], ["H", "2i", 0.4824, 0.6273, 0.2506], ["O", "2i", 0.3355, 0.7875, 0.1676], ["O", "2i", 0.4725, 0.0594, 0.2163], ["N", "2i", 0.1104, 0.5241, 0.8179], ["N", "2i", 0.1659, 0.3137, 0.27], ["N", "2i", 0.2032, 0.5886, 0.5897], ["N", "2i", 0.2544, 0.3824, 0.0521], ["N", "2i", 0.4657, 0.4318, 0.6754]], "relaxed_in": "r²SCAN+rVV10", "starting_structure": "a measured one from the Crystallography Open Database"}, "values": {"electron_mass_mₑ": 8.2, "electron_masses_by_direction_mₑ": {"at 5° from [01−1]": 3.8, "at 26° from [111]": 17, "at 22° from [1−1−1]": 23}, "electron_density_of_states_mass_mₑ": 6.4, "effective_density_of_conduction_states_at_300_K_per_cm3": 4.1e+20, "conduction_bottom_at": "zone-boundary point k = (0.5, 0.5, 0)", "distance_to_the_next_conduction_band_eV": 0.07, "hole_mass_mₑ": 5.5, "hole_masses_by_direction_mₑ": {"at 2° from a": 2.1, "at 3° from the normal to the ac plane": 24, "at 2° from the normal to the ab plane": 49}, "hole_density_of_states_mass_mₑ": 6.8, "effective_density_of_valence_states_at_300_K_per_cm3": 4.4e+20, "valence_top_at": "zone-boundary point k = (0, 0.5, −0.5)", "distance_to_the_next_valence_band_eV": 0.06}, "ground_state": {"method": "r²SCAN+rVV10", "program": "dft", "energy_above_hull_meV_per_atom": 111, "magnetic_order": "none"}, "notes_on_the_results": {"notes": ["The remaining notes are on the crystal's structure and ground state.", "Its volume ends 6% smaller than in the measured structure from which it began. The calculation leaves out thermal and zero-point expansion."], "on_the_method": {"known_error": "We have no test on crystals of molecules or on bands as narrow as its electrons' and holes', whose masses depend strongly on the functional, and whose real carriers often hop as small polarons."}}, "run_times": {"this_property": ["r²SCAN+rVV10 single point with band energies, 5 runs (64 atoms, 20 k-points): from 9 s (bands at 55 k-points) to 78 s (bands at 320 k-points) on 16 vCPUs, summing to 3.2 min.", "BoltzTraP2, band interpolation and Boltzmann transport (64 atoms, 8 bands, 308 irreducible k-points): 3 s on 4 vCPUs (AMD EPYC).", "Together these used 52 vCPU-minutes."]}}